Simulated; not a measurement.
{"formula": "CrNi2Pt", "space_group": "P4/mmm", "property": "orbital make-up of the electronic states", "method": {"name": "r²SCAN, with Löwdin's projections of the states", "program": "our DFT code", "known_error": "In our tests on 61 crystals, our DFT code and VASP agreed within 0.05 eV on a centre and 1 point on a share nine times in ten, but another choice of orbitals often changes a share by 10 to 60% of itself, and typically moves a centre by 0.1 eV, or by 0.3 for an early metal's d and 0.7 for a metal's p."}, "notes": ["Our DFT code projects the states on free atoms' orbitals, made orthogonal by Löwdin's method, and our own script averages over energy, so counts and shares are approximate.", "A shell's centre is the mean energy of the middle 80% of its filled states, over all its element's atoms, and its marks are the means around their 10% and 90% points. Its count includes its share of the bonds, so a formally empty shell has one too.", "Energies are from the Fermi level, and states are counted down to −12 eV, or −17 for Cr 3d. A shell may have gaps between its marks, so its centre is a mean and needn't be a level. Weight in a distant band can pull a mark far out, and the centre too.", "Densities of states are of both spins, and are converged to about 5%, except beside narrow peaks and in dips. Those at the Fermi level are averaged over about 0.1 eV, so beside a steep edge they take in its tail.", "The rest of the states lies in shells that aren't named, such as most elements' outer s, or in no orbital, as between the atoms. Most metals' empty p shells aren't projected on, so their neighbours' counts and shares take in part of that weight.", "These states are calculated without spin–orbit coupling, which would split Pt 5d.", "The remaining notes are on the crystal's structure and ground state.", "r²SCAN puts the magnetic metals Cr, Fe and Co too low in energy beside many of their compounds, so one that has been made can seem unstable, most of all where that element is among its competing phases.", "r²SCAN can give a metal moments that are too large, or that the real one lacks, and can choose the wrong order."], "structure": {"cell": {"a": 3.696, "c": 3.626}, "sites": [["Cr", "1a", 0, 0, 0], ["Ni", "2e", 0, 0.5, 0.5], ["Pt", "1c", 0.5, 0.5, 0]], "relaxed_in": "r²SCAN", "starting_structure": "a calculated one from the Open Quantum Materials Database"}, "values": {"filled_shells": {"Cr 3d": {"electrons_per_atom": 5.0, "centre_eV": -2.37, "lower_mark_eV": -5.2, "upper_mark_eV": -0.5}, "Ni 3d": {"electrons_per_atom": 8.8, "centre_eV": -1.92, "lower_mark_eV": -4.0, "upper_mark_eV": -0.5}, "Pt 5d": {"electrons_per_atom": 9.0, "centre_eV": -4.16, "lower_mark_eV": -5.7, "upper_mark_eV": -1.3}}, "states_at_the_fermi_level_per_eV_per_atom": 0.84, "mean_states_per_eV_per_atom_in_ranges_from_the_fermi_level": {"−1.5 to 0 eV": 1.55, "−0.3 to 0 eV": 1.16, "0 to 0.3 eV": 0.85, "0 to 1.5 eV": 0.65}, "shares_at_the_fermi_level_percent": {"Ni 3d": 53, "Cr 3d": 27, "Pt 5d": 13, "the rest": 6}, "states_at_the_fermi_level_per_eV_per_atom_of_its_element": {"Cr 3d": 0.91, "Ni 3d": 0.9, "Pt 5d": 0.46}}, "ground_state": {"method": "r²SCAN", "program": "our DFT code", "energy_above_hull_meV_per_atom": 79, "magnetic_order": "ferrimagnetic"}, "notes_on_the_results": {"notes": ["Within 1.5 eV of the Fermi level the density of states, per eV and atom and averaged over about 0.1 eV, is highest (2.20) at the lower end of that range. Within 1.5 eV of the Fermi level it is lowest (0.37) at +0.75 eV."]}, "run_times": {"this_property": ["Our DFT code, r²SCAN single point with density of states (4 atoms, 10×10×10 k-mesh, 18×18×18 k-mesh for the density of states, spin-polarised): 46 s on 4 vCPUs (AMD EPYC)."]}}